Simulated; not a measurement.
{"formula": "CaF2", "space_group": "Fm-3m", "property": "orbital make-up of the electronic states", "method": {"name": "r²SCAN, with Löwdin's projections of the states", "program": "our DFT code", "known_error": "In our tests on 61 crystals, our DFT code and VASP agreed within 0.05 eV on a centre and 1 point on a share nine times in ten, but another choice of orbitals often changes a share by 10 to 60% of itself, and typically moves a centre by 0.1 eV, or by 0.3 for an early metal's d and 0.7 for a metal's p."}, "notes": ["Our DFT code projects the states on free atoms' orbitals, made orthogonal by Löwdin's method, and our own script averages over energy, so counts and shares are approximate.", "A shell's centre is the mean energy of the middle 80% of its filled states, over all its element's atoms, and its marks are the means around their 10% and 90% points. Its count includes its share of the bonds, so a formally empty shell has one too.", "What a shell has below the lowest energy that is counted, as in the 2s bands of N, O and F, is left out, so its count can be short.", "Energies are from the valence-band top, and states are counted down to −12 eV. A shell may have gaps between its marks, so its centre is a mean and needn't be a level. Weight in a distant band can pull a mark far out, and the centre too.", "The shares of the highest filled and the lowest empty state are means over any states that are degenerate with them. Those within 0.3 eV can differ, since a flatter band nearby can outweigh that state.", "The empty d shell of Ca is projected on for the shares, and not for the counts.", "The d shell of Ca is wide enough to take in part of the neighbours' states, so its weight in the filled states can be too high.", "The remaining notes are on the crystal's structure and ground state.", "The gap of a halide in r²SCAN is typically 25 to 35% too narrow, by our tests."], "caution": "Some of these results are doubtful; see the notes after them.", "values": {"filled_shells": {"F 2p": {"electrons_per_atom": 5.8, "centre_eV": -1.16, "lower_mark_eV": -2.1, "upper_mark_eV": -0.3}}, "shares_within_0.3_eV_of_the_valence_band_top_percent": {"F 2p": 98, "Ca 3d": 1, "the rest": 1}, "shares_within_0.3_eV_of_the_conduction_band_bottom_percent": {"F 2p": 1, "the rest": 99}, "shares_of_the_highest_filled_state_percent": {"F 2p": 100}, "shares_of_the_lowest_empty_state_percent": {"the rest": 100}}, "structure": {"cell": {"a": 5.439}, "sites": [["Ca", "4a", 0, 0, 0], ["F", "8c", 0.25, 0.25, 0.25]], "relaxed_in": "r²SCAN", "starting_structure": "a calculated one from the Open Quantum Materials Database"}, "ground_state": {"method": "r²SCAN", "program": "our DFT code", "energy_above_hull_meV_per_atom": 0, "magnetic_order": "none"}, "notes_on_the_results": {"notes": ["The rest of the states lies in shells that aren't named, such as most elements' outer s, or in no orbital, as between the atoms. At the conduction-band bottom it is so large that the named shells are a poor description. Most metals' empty p shells aren't projected on, so their neighbours' counts and shares take in part of that weight.", "The remaining notes are on the crystal's structure and ground state.", "The crystal's relaxation began in space group Immm with 3 atoms in the primitive cell, and ended within 0.03 Å of the higher symmetry of space group Fm-3m.", "Only estimates put some other structures of this formula higher, so one may still be lower. They rest partly on a stored DFT result in our DFT code's r²SCAN+rVV10, shifted by a fit to the scale of our DFT code's r²SCAN, and partly on a structure that a learned potential relaxed, and DFT didn't."]}, "run_times": {"this_property": ["Our DFT code, r²SCAN single point with density of states, 2 runs (3 atoms, 9×9×9 k-mesh, 20×20×20 k-mesh for the density of states): 13 s each on 4 vCPUs (AMD EPYC).", "Of these, the runs added for the analysis of the shells (methods run: r²SCAN) used 52 vCPU-seconds.", "Of these, the runs added for the analysis of the band edges (methods run: r²SCAN) used 52 vCPU-seconds.", "A calculation may also rest on runs that weren't added for it."]}}